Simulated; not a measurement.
{"formula": "ScPt8", "space_group": "I4/mmm", "property": "Bader charges", "method": {"name": "r²SCAN, with Bader's analysis of the density", "program": "our DFT code", "known_error": "In our tests on over 100 crystals, our DFT code's and VASP's mean charges of an element differed by 0.01 e in the median, and by about 0.3 e at most, in perchlorates, where our DFT code's match a calculation with all the electrons."}, "notes": ["Sites are numbered by element in the order of the structure's list, and are given only where an element's atoms differ by 0.05 e or more.", "A Bader charge is not an oxidation state: in a salt it's usually smaller, and in an alloy it also counts how the atoms share the space.", "Our own script averages the atoms' charges, and gives any maximum of the density on a bond between two like atoms of a non-metal or metalloid to those atoms.", "Electrons between the atoms, as in an electride, count as an atom's unless the density has a maximum there.", "The values leave out spin–orbit coupling."], "values": {"mean_charges_e": {"Sc": 1.71, "Pt": -0.21}, "charges_of_unlike_sites_e": {"Pt1": -0.26, "Pt2": -0.17}, "mean_basin_volumes_Å3": {"Sc": 8.8, "Pt": 16.3}}, "structure": {"cell": {"a": 8.401, "c": 3.949}, "sites": [["Sc", "2a", 0, 0, 0], ["Pt", "8h", 0.3354, 0.3354, 0], ["Pt", "8i", 0.3312, 0, 0]], "relaxed_in": "r²SCAN", "starting_structure": "a calculated one, made by putting other elements into a structure from the Materials Project or the Crystallography Open Database and relaxing it with the learned potential PET-OMat"}, "ground_state": {"method": "r²SCAN", "program": "our DFT code", "energy_above_hull_meV_per_atom": 0, "magnetic_order": "none"}, "run_times": {"this_property": ["Our DFT code, r²SCAN single point with Bader charges (9 atoms, 648 k-points): 20 s on 4 vCPUs (AMD EPYC)."]}}